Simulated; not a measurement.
{"formula": "Fe3Co", "space_group": "P-1", "property": "magnetic moments under pressure", "method": {"name": "r²SCAN, from cells of slightly less and more volume with the shape and atoms relaxed, at 0 K", "program": "dft", "known_error": "In our tests of r²SCAN on three strongly magnetic metals, the net moment's fall with pressure was within 12% of the measured one in two of them, but three times too small in YFe₂, and in 29 crystals whose d ln m/d ln V was 1 or more, another meta-GGA found no magnetic order in half, and typically differed by a factor of two in the rest."}, "notes": ["The remaining notes are on the crystal's structure and ground state.", "r²SCAN puts the magnetic metals Cr, Fe and Co too low in energy beside many of their compounds, so one that has been made can seem unstable, most of all where that element is among its competing phases.", "r²SCAN can give a metal moments that are too large, or that the real one lacks, and can choose the wrong order."], "caution": "The crystal's structure or ground state is in some doubt; see the notes after the results.", "values": {"log_moment_slope_with_log_volume": 0.42, "hydrostatic_bulk_modulus_GPa": 197}, "structure": {"cell": {"a": 4.724, "b": 4.719, "c": 4.909, "alpha": 99.88, "beta": 99.96, "gamma": 117.31}, "sites": [["Fe", "2i", 0.0004, 0.2555, 0.1262], ["Fe", "2i", 0.4928, 0.2492, 0.8737], ["Fe", "2i", 0.4974, 0.751, 0.6255], ["Co", "2i", 0.0007, 0.7511, 0.3743]], "relaxed_in": "r²SCAN", "starting_structure": "a calculated one from the Alexandria database"}, "ground_state": {"method": "r²SCAN", "program": "dft", "energy_above_hull_meV_per_atom": 16, "magnetic_order": "ferromagnetic"}, "notes_on_the_results": {"notes": ["With 2% less and more volume (steps of 0.02 in ln V), and the shape and atoms relaxed, in the same magnetic order, the pressure changes by +4.15 and −3.73 GPa, which is a bulk modulus of 197 GPa. Each 1% of volume changes a by 0.35%, b by 0.35% and c by 0.31%, and the angles too.", "The integral of the spin density's size, which is 2.76 μB per atom, changes by −0.82% when squeezed and by +0.86% when stretched, so d ln m/d ln V is 0.42. The net moment changes by −0.051 and +0.057 μB per formula unit.", "The remaining notes are on the crystal's structure and ground state.", "Another structure of this formula, one from the Materials Project in space group P4/mmm, lies 10 meV per atom below the crystal."]}, "run_times": {"this_property": ["r²SCAN relaxation in a fixed cell, 9 runs (8 atoms, 1,100 k-points, spin-polarised): from 42 s (1 step) to 70 s (3 steps) on 16 vCPUs (AMD EPYC), summing to 9.0 min."]}}